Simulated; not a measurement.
{"formula": "K2LiNiCl6", "space_group": "R-3m", "property": "electric field gradients and quadrupole couplings", "method": {"name": "r²SCAN+U (U = 2.4 eV on Ni)", "program": "our DFT code", "known_error": "In our tests on 74 crystals, none a known magnet or with a U, 83 quadrupole couplings lay typically 10% from the measured ones, but small ones can be far off, and in four salts with nearly degenerate d orbitals Fe's Mössbauer splittings were mostly 1.6 to 3 times too large."}, "notes": ["The gradients are for atoms at rest. Vzz is the tensor's principal value of largest size. A coupling is the size of eQVzz/h, for the isotope's tabulated quadrupole moment Q (Stone, IAEA, INDC(NDS)-0833, 2021). A site's number counts its element's sites in the structure's order.", "The gradients are those of the magnetic state, whose order, uneven filling of the orbitals or slight distortion can give a site a gradient or an asymmetry that the structure's symmetry forbids. Where it makes a site's atoms differ, the largest is given. An NQR line leaves out the hyperfine field of that order, which would split it.", "The remaining notes are on the crystal's structure and ground state.", "r²SCAN+U can choose the wrong magnetic order, or give one to a crystal that really has none."], "caution": "Some of these results are doubtful; see the notes after them.", "values": {"sites": {"K1": {"Vzz_1e21_V_per_m2": 0.41, "asymmetry": 0.0, "isotope": "39K", "quadrupole_coupling_size_MHz": 0.599, "highest_NQR_line_MHz": 0.3}, "K2": {"Vzz_1e21_V_per_m2": 0.72, "asymmetry": 0.0, "isotope": "39K", "quadrupole_coupling_size_MHz": 1.05, "highest_NQR_line_MHz": 0.524}, "Li": {"Vzz_1e21_V_per_m2": 0.01}, "Ni1": {"Vzz_1e21_V_per_m2": 0.11, "asymmetry": 0.0, "isotope": "61Ni", "quadrupole_coupling_size_MHz": 0.446, "highest_NQR_line_MHz": 0.223}, "Ni2": {"Vzz_1e21_V_per_m2": 0.06, "asymmetry": 0.0, "isotope": "61Ni", "quadrupole_coupling_size_MHz": 0.23, "highest_NQR_line_MHz": 0.115}, "Cl1": {"Vzz_1e21_V_per_m2": 18.4, "asymmetry": 0.1, "Vzz_axis": "towards a neighbouring Ni", "isotope": "35Cl", "quadrupole_coupling_size_MHz": 36.3, "highest_NQR_line_MHz": 18.2}, "Cl2": {"Vzz_1e21_V_per_m2": 13.8, "asymmetry": 0.03, "Vzz_axis": "along its bonds to Li and Ni", "isotope": "35Cl", "quadrupole_coupling_size_MHz": 27.3, "highest_NQR_line_MHz": 13.6}}}, "structure": {"cell": {"a": 6.775, "c": 35.314}, "sites": [["K", "6c", 0, 0, 0.1239], ["K", "6c", 0, 0, 0.2982], ["Li", "6c", 0, 0, 0.4152], ["Ni", "3a", 0, 0, 0], ["Ni", "3b", 0, 0, 0.5], ["Cl", "18h", 0.1609, 0.8391, 0.4617], ["Cl", "18h", 0.1624, 0.8376, 0.0395]], "relaxed_in": "r²SCAN+U (U = 2.4 eV on Ni)", "starting_structure": "a calculated one from the Alexandria database"}, "ground_state": {"method": "r²SCAN+U", "program": "our DFT code", "energy_above_hull_meV_per_atom": 65, "magnetic_order": "ferromagnetic", "kind_of_order_is_decided_in_this_method": false}, "notes_on_the_results": {"notes": ["By Löwdin's projections, Cl1's p orbital along the axis of Vzz holds 1.66 electrons, and the two across it 1.95 each on average; Cl2's p orbital along the axis of Vzz holds 1.74 electrons, and the two across it 1.95 each on average. These counts move charge from anions to cations, so they compare only between sites with like neighbours, and to about 0.03 electron. In our tests such counts followed large changes of a gradient, but not always those of about 10%.", "The gradient at Ni1 and Ni2 is less sure than the known error says. In our repeats of gradients over 0.3 × 10²¹ V/m² that passed our other checks, our DFT code's and VASP's sizes differed by over a quarter at 17 of 48 sites of Ni and 12 of 44 of Ir, against 4% of all others.", "At K1, K2, Li, Ni1 and Ni2, a coarser mesh of k-points may change the gradient by up to a quarter, or by 0.04 × 10²¹ V/m² where it is small.", "At Li the asymmetry comes out as 0.00, and 7Li's coupling and highest NQR line as 0.0084 and 0.0042 MHz. Only Vzz is given as a value, and it shows only that the gradient is near zero, since in a metal so small a one may be mostly the k-mesh's noise.", "The remaining notes are on the crystal's structure and ground state.", "The magnetic order is undecided, since the lowest states are too close to rank with confidence.", "The electrons with a U may settle in several states, and this is the lowest that a search found in this cell.", "The crystal comes out as a metal with its U, which suits insulators: a U favours moments, and an order of charges or orbitals that would open a gap can be missed."]}, "run_times": {"this_property": ["Our DFT code, r²SCAN+U single point with electric field gradients, 2 runs (20 atoms, spin-polarised): 70 s (242 k-points) and 1.8 min (500 k-points) on 16 vCPUs (Intel Xeon).", "Our DFT code, r²SCAN+U single point (20 atoms, 242 k-points, spin-polarised): 67 s on 16 vCPUs (Intel Xeon).", "Together these used 66 vCPU-minutes."]}}